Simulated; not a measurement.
{"material": "amorphous Hf₆₈Al₂₀Zr₁₂ oxynitride with 28% N", "family": "amorphous high-κ oxides", "design": {"base": "Hf", "second": "Zr", "second_percent": 12, "third": "Al", "third_percent": 20, "fourth": null, "fourth_percent": 0, "nitrogen": 28}, "nominal_atomic_percent": {"Al": 7.5, "Hf": 25.5, "N": 17.5, "O": 45.0, "Zr": 4.5}, "method": "One cell of this glass, which learned potentials quenched from the melt and DFT then relaxed. One cell's values scatter about the glass's. Springs kept the hot anions from pairing. So fast a quench leaves more disorder than a real glass has, and the composition may really crystallise or unmix. VASP then calculated the cells in r²SCAN+rVV10 at one k-point, without spin. A cell counts as relaxed if no force is over 0.15 eV/Å. A learned potential proposes how the ions follow a strain or a field, and directions in which it slides are pinned. That can leave one cell's modulus a fifth too high. The moduli are Voigt's averages, an upper bound. Neighbours are counted within 1.32 times the cation's usual distance to its three nearest anions, and their means are over the cations. The mean bond length averages each kind of bond's median. The formation energy is from the elements' crystals and molecules, whose runs had their own cutoff and k-meshes, with no correction. The electrons' responses are plain r²SCAN's. The spectrum is of independent electrons on a finer mesh, with the empty bands raised by HSE06's shift. Tauc's line is fitted where α is 30,000 to 200,000 per cm, and no gap is given where it ends well below the cells' lowest transitions. The index is at 633 nm, from ε∞ in a finite field, with that spectrum's dispersion.", "check_against_measurements": {"summary": "Against measurements on dense films and bulk glasses of oxides and oxynitrides, this method's mean error, and its root-mean-square error in a change, were: density 1% low and 5% (45 cases); Young's modulus 18% low and 21% (29 cases); index 1% high and 3% (34 cases); dielectric constant κ 3% low and 37% (76 cases); Tauc gap 13% low and 23% (31 cases, and 1 with no value). Over amorphous materials of all sorts, they were 1% high and 2% for 50 bond lengths, and 1% high and 13% for 53 coordination numbers. No formation energy or thermal conductivity was compared.", "properties": {"density": {"bar": "met", "least_change_taken_as_resolved": "12%"}, "Young's modulus": {"bar": "missed, with an error in a change of 21% (23% among films), against a bar of 11% and 64% for predicting no change", "least_change_taken_as_resolved": "26%"}, "refractive index": {"bar": "missed, with an error in a change of 4.1% among films, against a bar of 3.5% and 19% for predicting no change", "least_change_taken_as_resolved": "7%"}, "dielectric constant κ": {"bar": "missed, with an error in a change of 37% (45% among films), against a bar of 15% and 90% for predicting no change", "least_change_taken_as_resolved": "57%"}, "Tauc gap": {"bar": "missed, with an error in a change of 23%, against a bar of 9% and 39% for predicting no change", "least_change_taken_as_resolved": "26%"}, "mean bond length": {"bar": "missed, with an error in a change of 2.7% among films, against a bar of 2% and 22% for predicting no change", "least_change_taken_as_resolved": "4%"}, "mean coordination number": {"bar": "missed, with an error in a change of 13% (15% among films), against a bar of 10% and 69% for predicting no change", "least_change_taken_as_resolved": "17%"}}}, "atoms_in_the_cell": {"Al": 7, "Hf": 25, "N": 17, "O": 45, "Zr": 5}, "density_g_per_cm3": 8.307, "youngs_modulus_gpa": 172.931, "mean_coordination": 5.973, "mean_bond_length_angstrom": 2.09, "formation_energy_ev_per_atom": -3.033, "static_dielectric_constant": 20.128, "refractive_index": 2.265, "tauc_gap_ev": 3.381, "bulk_modulus_gpa": 150.507, "shear_modulus_gpa": 66.08, "electronic_dielectric_constant": 4.883, "hse06_gap_between_levels_at_gamma_ev": 3.482, "failures": [], "structure_from_the_learned_potential": {"cubic_cell_side_angstrom": 10.705, "positions_angstrom": {"Al": [[8.704, 4.121, 8.525], [0.552, 7.594, 1.611], [7.121, 2.221, 7.436], [0.433, 9.754, 0.295], [3.822, 4.66, 4.754], [5.729, 7.13, 9.774], [6.031, 4.852, 0.697]], "Hf": [[8.885, 3.019, 2.753], [6.709, 5.348, 3.967], [0.112, 10.467, 3.697], [8.01, 8.618, 0.073], [10.02, 7.583, 4.849], [5.626, 4.927, 7.666], [3.779, 10.595, 4.225], [5.714, 1.753, 9.803], [6.182, 0.235, 1.81], [7.07, 8.741, 4.048], [0.978, 2.403, 4.205], [8.676, 0.863, 9.382], [3.457, 2.212, 7.206], [3.896, 3.238, 2.059], [0.544, 2.401, 0.625], [8.609, 10.637, 6.045], [8.992, 5.749, 0.952], [1.547, 4.984, 7.306], [3.151, 10.577, 10.139], [2.689, 7.551, 9.312], [0.792, 9.739, 7.005], [0.256, 1.937, 7.434], [10.211, 6.923, 8.871], [1.4, 5.539, 3.574], [4.099, 7.315, 5.966]], "N": [[4.753, 0.333, 0.405], [3.213, 6.406, 4.272], [9.011, 9.369, 4.305], [10.484, 1.657, 2.441], [2.502, 3.799, 3.634], [9.812, 0.033, 7.738], [8.202, 6.493, 4.902], [6.893, 0.483, 8.28], [7.8, 3.646, 4.515], [1.975, 0.652, 3.902], [9.993, 7.449, 0.278], [5.506, 7.243, 7.817], [1.872, 0.698, 7.158], [7.567, 5.047, 7.307], [10.244, 1.038, 5.279], [5.441, 2.908, 7.772], [6.976, 9.017, 6.174]], "O": [[8.321, 7.707, 8.876], [10.249, 2.243, 9.486], [1.843, 3.22, 8.224], [3.371, 4.238, 6.433], [2.351, 3.057, 0.864], [5.478, 3.137, 0.598], [7.346, 0.807, 0.235], [2.722, 6.798, 7.262], [3.854, 1.319, 8.955], [7.331, 1.709, 2.714], [1.394, 5.955, 9.207], [6.032, 10.464, 3.918], [9.477, 10.061, 10.503], [10.35, 6.67, 2.878], [3.898, 9.115, 2.795], [10.336, 4.087, 3.817], [5.161, 3.827, 3.898], [0.358, 9.293, 2.014], [4.399, 1.453, 5.532], [9.924, 3.955, 1.193], [4.626, 1.47, 2.856], [4.676, 5.219, 1.797], [3.678, 9.267, 8.672], [7.129, 6.725, 0.498], [7.445, 4.689, 1.987], [6.278, 8.868, 9.777], [10.19, 5.119, 7.655], [7.254, 9.193, 1.902], [1.988, 6.613, 1.878], [7.644, 2.809, 9.258], [5.878, 7.191, 3.376], [0.899, 8.476, 8.574], [0.63, 3.431, 6.031], [5.38, 5.644, 5.616], [1.297, 0.568, 0.034], [5.723, 5.301, 9.694], [7.248, 1.372, 5.861], [4.183, 7.276, 0.01], [4.146, 9.278, 5.86], [1.959, 8.795, 0.092], [8.929, 2.864, 7.167], [0.57, 5.958, 5.407], [9.064, 5.25, 9.809], [9.75, 7.761, 6.851], [0.878, 8.967, 5.088]], "Zr": [[7.653, 7.183, 6.974], [9.309, 4.461, 5.687], [6.144, 2.055, 4.364], [5.656, 9.512, 7.788], [3.982, 7.219, 2.287]]}}, "structure_relaxed_by_dft": {"cubic_cell_side_angstrom": 10.663, "positions_angstrom": {"Al": [[8.725, 4.066, 8.549], [0.485, 7.6, 1.635], [7.159, 2.233, 7.365], [0.467, 9.884, 0.426], [3.822, 4.628, 4.723], [5.689, 7.124, 9.733], [6.006, 4.871, 0.681]], "Hf": [[8.789, 3.002, 2.713], [6.672, 5.312, 3.956], [0.058, 10.435, 3.774], [7.926, 8.702, 0.083], [9.963, 7.55, 4.836], [5.568, 4.91, 7.648], [3.761, 10.549, 4.172], [5.721, 1.716, 9.702], [5.815, 0.147, 1.695], [7.005, 8.798, 3.995], [1.007, 2.425, 4.212], [8.697, 0.892, 9.425], [3.568, 2.117, 7.131], [3.9, 3.231, 1.976], [0.543, 2.501, 0.65], [8.498, 10.497, 6.285], [8.921, 5.785, 0.962], [1.578, 4.904, 7.35], [2.955, 10.612, 9.645], [2.611, 7.457, 9.374], [0.8, 9.717, 6.941], [0.303, 1.905, 7.519], [10.128, 6.919, 8.831], [1.407, 5.554, 3.559], [4.095, 7.281, 6.003]], "N": [[4.396, 0.609, 0.236], [3.229, 6.397, 4.251], [8.947, 9.338, 4.329], [10.443, 1.66, 2.495], [2.485, 3.791, 3.609], [9.864, 0.032, 7.913], [8.206, 6.369, 4.945], [7.133, 0.434, 8.123], [7.774, 3.581, 4.473], [1.964, 0.646, 3.946], [9.92, 7.478, 0.276], [5.527, 7.211, 7.775], [1.971, 0.591, 7.573], [7.52, 4.976, 7.33], [10.37, 0.85, 5.551], [5.436, 2.871, 7.793], [6.858, 8.978, 6.145]], "O": [[8.24, 7.738, 8.849], [10.178, 2.432, 9.468], [1.98, 3.148, 8.246], [3.392, 4.132, 6.376], [2.301, 3.255, 0.844], [5.47, 3.153, 0.557], [7.116, 0.572, 0.131], [2.836, 6.581, 7.352], [4.443, 0.668, 8.339], [7.225, 1.689, 2.538], [1.314, 5.866, 9.235], [6.001, 10.512, 3.895], [9.441, 10.11, 0.001], [10.269, 6.636, 2.866], [4.178, 9.234, 2.558], [10.295, 4.044, 3.828], [5.143, 3.796, 3.848], [0.447, 9.285, 2.082], [4.385, 1.448, 5.439], [9.857, 3.985, 1.219], [4.539, 1.465, 2.806], [4.662, 5.238, 1.798], [3.628, 8.991, 8.577], [7.057, 6.726, 0.472], [7.392, 4.694, 1.987], [6.156, 8.886, 9.766], [10.151, 5.115, 7.618], [7.124, 9.166, 1.889], [1.981, 6.708, 1.885], [7.626, 2.773, 9.274], [5.889, 7.161, 3.389], [0.919, 8.31, 8.388], [0.677, 3.361, 6.071], [5.366, 5.607, 5.603], [1.256, 0.716, 10.637], [5.617, 5.296, 9.657], [7.29, 1.362, 5.783], [4.156, 7.256, 0.067], [4.01, 9.231, 5.766], [1.91, 8.932, 10.613], [8.936, 2.833, 7.157], [0.571, 5.926, 5.403], [9.008, 5.262, 9.785], [9.622, 7.878, 6.807], [0.904, 8.866, 5.033]], "Zr": [[7.578, 7.137, 6.952], [9.29, 4.444, 5.673], [6.169, 2.009, 4.267], [5.596, 9.549, 7.808], [4.015, 7.219, 2.259]]}}, "run_times": ["melt and quench on the learned potential PET-MAD-S 1.6 (with VASP's single points, to correct its pressure), 6 runs (99 to 101 atoms): 3,632 to 4,183 s each on 4 vCPUs (Intel Xeon).", "r²SCAN+rVV10 relaxation in VASP, 6 runs (99 to 101 atoms): 488 to 1,072 s each on 16 vCPUs (AMD EPYC).", "r²SCAN response to a field in VASP, 4 runs (99 to 101 atoms): 995 to 2,049 s each on 16 vCPUs (AMD EPYC, Intel Xeon).", "r²SCAN+rVV10 force constants in VASP, 4 runs (99 to 101 atoms): 486 to 702 s each on 16 vCPUs (AMD EPYC, Intel Xeon).", "r²SCAN+rVV10 elastic constants in VASP, 6 runs (99 to 101 atoms): 633 to 1,737 s each on 16 vCPUs (AMD EPYC, Intel Xeon).", "HSE06 levels in VASP, 4 runs (99 to 101 atoms): 155 to 242 s each on 16 vCPUs (AMD EPYC, Intel Xeon).", "r²SCAN optical spectrum in VASP, 4 runs (99 to 101 atoms): 460 to 571 s each on 16 vCPUs (AMD EPYC, Intel Xeon)."]}